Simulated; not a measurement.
{"formula": "(NH4)2TiF5", "space_group": "Pnma", "property": "Bader charges", "method": {"name": "r²SCAN+U+rVV10 (U = 1.4 eV on Ti), with Bader's analysis of the density", "program": "our DFT code", "known_error": "In our tests on over 100 crystals, our DFT code's and VASP's mean charges of an element differed by 0.01 e in the median, and by about 0.3 e at most, in perchlorates, where our DFT code's match a calculation with all the electrons."}, "notes": ["A Bader charge is not an oxidation state: in a salt it's usually smaller, and in an alloy it also counts how the atoms share the space.", "Our own script averages the atoms' charges, and gives any maximum of the density on a bond between two like atoms of a non-metal or metalloid to those atoms.", "The remaining notes are on the crystal's structure and ground state.", "r²SCAN+U+rVV10 can choose the wrong magnetic order, or give one to a crystal that really has none.", "A U can give moments to a compound with one d electron that really has none, as it does the metal SrVO₃, and VO₂, whose ions really pair."], "caution": "The crystal's structure or ground state is in some doubt; see the notes after the results.", "structure": {"cell": {"a": 6.081, "b": 7.645, "c": 11.296}, "sites": [["N", "4c", 0.0147, 0.25, 0.3585], ["N", "4c", 0.4498, 0.25, 0.796], ["H", "4c", 0.073, 0.25, 0.6415], ["H", "4c", 0.304, 0.25, 0.841], ["H", "4c", 0.3868, 0.25, 0.0829], ["H", "4c", 0.4552, 0.25, 0.2263], ["H", "8d", 0.0335, 0.6385, 0.2454], ["H", "8d", 0.1117, 0.1419, 0.3708], ["Ti", "4a", 0, 0, 0], ["F", "4c", 0.1204, 0.25, 0.9836], ["F", "8d", 0.1129, 0.5338, 0.8346], ["F", "8d", 0.2223, 0.0637, 0.5612]], "relaxed_in": "r²SCAN+U+rVV10 (U = 1.4 eV on Ti)", "starting_structure": "a measured one from the Crystallography Open Database"}, "values": {"mean_charges_e": {"N": -1.16, "H": 0.51, "Ti": 2.19, "F": -0.79}, "mean_basin_volumes_Å3": {"N": 14.3, "H": 2.4, "Ti": 8.1, "F": 15.0}}, "ground_state": {"method": "r²SCAN+U+rVV10", "program": "our DFT code", "energy_above_hull_meV_per_atom": 0, "magnetic_order": "ferromagnetic", "kind_of_order_is_decided_in_this_method": false}, "notes_on_the_results": {"notes": ["The remaining notes are on the crystal's structure and ground state.", "The magnetic order is undecided, since the lowest states are too close to rank with confidence."]}, "run_times": {"this_property": ["Our DFT code, r²SCAN+U+rVV10 single point with Bader charges (64 atoms, 72 k-points, spin-polarised): 78 s on 16 vCPUs (AMD EPYC)."]}}